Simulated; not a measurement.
{"formula": "CaCl2", "space_group": "Pbca", "property": "elastic stiffness", "method": {"name": "r²SCAN, from the stresses under strains of about 1% with the atoms relaxed, at 0 K", "program": "dft", "known_error": "In our tests of r²SCAN on semiconductors and insulators without moments, the bulk modulus was typically 6% from the measured one (167 crystals), and the shear modulus 4%, mostly too high (57)."}, "notes": ["The constants are the independent ones, in Voigt's notation, with x along a and y in the plane of a and b.", "The first three moduli are a polycrystal's, as Hill's means of Reuss's and Voigt's bounds, and they give the sound speeds and the Debye temperature. The hydrostatic bulk modulus is a single crystal's, in the limit of zero pressure. The minimum conductivity is Cahill's estimate of what vibrations alone would carry in the same solid fully disordered, at high temperature, and isn't the crystal's.", "An elastically stable crystal can still have unstable vibrations.", "The remaining notes are on the crystal's structure and ground state.", "The gap of a halide in r²SCAN is typically 25 to 35% too narrow, by our tests."], "structure": {"cell": {"a": 6.672, "b": 13.074, "c": 6.894}, "sites": [["Ca", "8c", 0.2291, 0.1127, 0.0442], ["Cl", "8c", 0.0008, 0.0286, 0.7371], ["Cl", "8c", 0.1468, 0.7067, 0.3826]], "relaxed_in": "r²SCAN", "starting_structure": "a calculated one from the Materials Cloud three-dimensional crystals database, as copied in the data set Massive Atomic Diversity"}, "values": {"bulk_modulus_GPa": 36.5, "shear_modulus_GPa": 17.9, "young_modulus_GPa": 46.1, "poisson_ratio": 0.29, "elastically_stable": true, "elastic_constants_GPa": {"C11": 65.8, "C12": 18.8, "C13": 22.9, "C22": 52.2, "C23": 28.8, "C33": 75.1, "C44": 19.3, "C55": 15.8, "C66": 15.1}, "density_g_per_cm3": 2.45, "hydrostatic_bulk_modulus_GPa": 35.9, "bulk_modulus_bounds_GPa": [35.9, 37.1], "shear_modulus_bounds_GPa": [17.6, 18.2], "universal_anisotropy_index": 0.22, "bulk_over_shear_modulus": 2.04, "young_moduli_along_x_y_z_GPa": [56.4, 39.4, 56.6], "linear_compressibilities_along_x_y_z_per_TPa": [9.67, 12.6, 5.53], "longitudinal_sound_speed_km_per_s": 4.96, "transverse_sound_speed_km_per_s": 2.7, "mean_sound_speed_km_per_s": 3.01, "debye_temperature_K": 307, "minimum_lattice_thermal_conductivity_W_per_m_K": 0.67}, "measured": ["Measured on CaCl2 (hydrophilite, Pnnm): density 2.152 g/cm³ (288 K).", "Measured on CaCl2 (hydrophilite, Pnnm): density 2.22 g/cm³ (synthetic).", "Measured on CaCl2 (Pnnm): density 2.1 g/cm³ (298 K)."], "ground_state": {"method": "r²SCAN", "program": "dft", "energy_above_hull_meV_per_atom": 6, "magnetic_order": "none"}, "notes_on_the_results": {"notes": ["The remaining notes are on the crystal's structure and ground state.", "The crystal lies 6 meV per atom above another structure of this formula, one from the Materials Project in space group Pbcn."]}, "run_times": {"this_property": ["r²SCAN relaxation in a fixed cell for the elastic constants, 2 runs (24 atoms, 36 k-points): 3 s (3 steps) and 3 s (4 steps) on one H100 GPU.", "r²SCAN relaxation in a fixed cell for the elastic constants, 5 runs (24 atoms, 36 k-points): from 13 s (3 steps) to 19 s (4 steps) on 16 vCPUs (AMD EPYC), summing to 80 s.", "Together these used 21 vCPU-minutes and 6 s of an H100."]}}